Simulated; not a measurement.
{"step": "SiF3* → SiF2* + F*", "face": "Ir(100)", "about": "Part of a network of reactions for the thermal atomic layer deposition of Ir on itself. The slab was cut from the crystal at rev-vdW-DF2's lattice (a = 3.859 Å), and is 7.7 Å thick, with its lowest 60% of atoms held. In rev-vdW-DF2 its surface energy is 22% above that of the lowest face that was tried, (111). In rev-vdW-DF2's tests of this slab with Cl, CO and an adatom, a finer k-mesh than the energies' moved an energy of adsorption by up to 0.009 eV (0.5%), a wider cell (where the site was the same) by 0.02 eV (0.9%), and more held layers by 0.06 eV (3.3%), where the percentages are of those energies' mean size. This face is as it was cut. A real clean Ir(100) takes on a denser, nearly hexagonal top layer, which many adsorbates undo, and which wasn't calculated.", "method": "Plane-wave PAW DFT in our DFT code. rev-vdW-DF2 made the structures and vibrations, from starts that learned potentials proposed, and r²SCAN+rVV10, optB88-vdW and RPBE are single points on those structures. optB88-vdW is close kin to rev-vdW-DF2, so their agreement shows little, and RPBE has no dispersion, so it binds large fragments too weakly. A star marks what is adsorbed. Each fragment is alone in its cell on a clean face, where a film that grows is crowded and rough. Energies are electronic, with no zero-point energy unless they say so. The slab is Ir80, with its lowest 48 atoms held, in a cell of 1.19 nm² by 25 Å, with a dipole correction. Its k-mesh is 2×2 shifted for structures and 3×3 shifted for energies, which are extrapolated from a Gaussian smearing of 0.2 eV. Each energy had a search for lower electronic states. rev-vdW-DF2's also tested for a magnet, and the other methods have spin only where it found one. Wavenumbers are with the slab held still, so by the reduced mass the stretch of a bond to one of its atoms is too low, by up to about half where that atom is much the lighter. Reactants and products are each at their lowest found, and apart, from runs that aren't among those timed here. Atoms count as bonded within 1.22 times the sum of their covalent radii plus 0.1 Å, and hollows of different stacking aren't told apart.", "search": "The learned potential PET-MAD began 18 scans and 40 guesses with the bonds half made, and refined the lowest, which it also tried at 24 other places. Another learned potential climbed from 32 copies of the lowest tops. DFT tried 3 of the lowest paths, and a lower one may exist. Moves between sites and conformers are taken to be faster than the step. One calculator jumped between all these structures, which is the likely cause of any warning on its trajectory's energy.", "known_errors": ["Against 15 barriers of small molecules on Ru, Rh, Ir and NiAl, derived from measurements (three are those of functionals that match molecular beams, one of them RPBE), the mean absolute error was 0.41 eV (46% of the mean size) in rev-vdW-DF2, 0.50 (55%) in r²SCAN+rVV10, 0.35 (39%) in optB88-vdW and 0.16 (18%) in RPBE. On average rev-vdW-DF2 put the 7 from the gas 0.56 eV (77%) too low, the 5 splittings on the surface 0.29 eV (31%) too low and the 3 recombinations 0.28 eV (22%) too high. In rev-vdW-DF2, 29 differences between them of over 0.2 eV (0.87 on average) were 58% off, and 86% had the right sign. So rev-vdW-DF2 missed our pass mark (0.2 eV and 25%, with differences under 50% off and 85% right in sign). RPBE met it. Trends between faces are barely tested. No measured case had a halogen, a precursor or a large ligand, or was on Mo or a silicide.", "A random 162 steps were searched again on PET-MAD alone, about three times as hard and from another seed. In rev-vdW-DF2 its top was over 0.1 eV lower (about 14% of a typical barrier) in 24, and that much higher in 11. Only 10 of the lower ones were converged saddles that lead to the products, and those were at most 0.5 eV lower.", "As a test of the program alone, VASP made r²SCAN+rVV10 single points on the same structures for 1099 steps of smaller fragments without spin. Its barriers differed from our DFT code's by a mean 0.004 eV (0.6% of their mean size), and by at most 0.03."], "outcome": "The top is a saddle that was converged on DFT's forces, with a negative curvature along its mode. DFT relaxations from its two sides gave the structures before and after it. Those could stop at 0.05 eV/Å, so either may be a shelf and no true minimum.", "top_above_the_reactants_eV": {"rev-vdW-DF2": 1.23, "r²SCAN+rVV10": 1.29, "optB88-vdW": 1.29, "RPBE": 1.36, "range": "0.13 eV, 10% of their mean size (0.06 eV without RPBE)"}, "reaction_energy_eV": {"rev-vdW-DF2": 0.75, "r²SCAN+rVV10": 0.69, "optB88-vdW": 0.8, "RPBE": 0.89, "range": "0.20 eV, 26% of their mean size (0.11 eV without RPBE)", "signs": "agree"}, "rates": {"about": "By transition-state theory, at kT/h over the highest in free energy of the top and the two sides, with no tunnelling, diffusion or count of equivalent paths. Where two fragments meet, a constant is per site, and is to be multiplied by both coverages. The adsorbate's atoms vibrate harmonically on a rigid slab, with imaginary modes and those under 50 cm⁻¹ raised to that, which understates the entropy of what is loosely bound.", "°C": [200, 300, 400], "forward": {"rev-vdW-DF2_zero_point_change_to_the_top_eV": -0.04, "rev-vdW-DF2_prefactor_over_the_top_at_300_°C_per_s": "2.8e+12", "log10_rate_constant_per_s": {"rev-vdW-DF2": [-0.3, 2.0, 3.6], "r²SCAN+rVV10": [-0.9, 1.4, 3.1], "optB88-vdW": [-0.9, 1.4, 3.1], "RPBE": [-1.6, 0.9, 2.6], "range": [1.3, 1.1, 1.0], "range_without_RPBE": [0.6, 0.6, 0.5]}}, "backward": {"rev-vdW-DF2_zero_point_change_to_the_top_eV": -0.01, "rev-vdW-DF2_prefactor_over_the_top_at_300_°C_per_s": "5.1e+12", "log10_rate_constant_per_s": {"rev-vdW-DF2": [7.6, 8.5, 9.2], "r²SCAN+rVV10": [6.3, 7.5, 8.3], "optB88-vdW": [7.5, 8.5, 9.1], "RPBE": [7.8, 8.7, 9.3], "range": [1.5, 1.2, 1.0], "range_without_RPBE": [1.3, 1.0, 0.9]}}}, "in_rev-vdW-DF2": {"apart": {"SiF3*": "Si to 1 Ir", "F*": "F to 2 Ir", "SiF2*": "Si to 2 Ir"}, "along_the_path": {"before": {"eV_against_the_top_on_the_structures_mesh": -1.21, "parting_Si2–F3_Å": 1.6, "bonded": "Si to 1 Ir"}, "top": {"eV_against_the_top_on_the_structures_mesh": 0.0, "parting_Si2–F3_Å": 2.49, "bonded": "Si to 2 Ir; F to 1 Ir"}, "after": {"eV_against_the_top_on_the_structures_mesh": -0.29, "parting_Si2–F3_Å": 3.54, "bonded": "Si to 2 Ir; F to 1 Ir"}}, "at_the_top": {"bonds_to_the_slab_Å": {"Si2–Ir(s)": [2.39, 2.45], "F3–Ir(s)": [2.0]}, "own_bonds_Å": {"F1–Si2": 1.6, "Si2–F4": 1.6}, "bader_charge_e": -0.02, "bader_charges_e": {"F1": -0.84, "Si2": 2.27, "F3": -0.61, "F4": -0.84}, "work_function_eV": {"clean": 5.81, "with_it": 6.28}, "d_band_centre_of_the_bonded_atoms_when_clean_eV": -2.02, "largest_move_of_a_slab_atom_Å": 0.08, "wavenumbers_cm-1": "166i 43 90 95 143 179 202 249 377 456 834 864", "structure_Å": "F1 0.00 0.00 3.06; Si2 0.47 1.10 1.99; F3 -0.95 3.14 2.05; F4 1.22 2.15 2.94; Ir(s) -0.93 0.75 0.02; Ir(s) 1.78 0.75 0.03; Ir(s) -0.96 3.50 0.08"}}, "run_times": ["a search for a fragment's poses with the learned potential PET-MAD (84 atoms): 551 s on 16 vCPUs (Intel Xeon).", "a search for a step's saddles with the learned potential PET-MAD (84 atoms): 463 s on 16 vCPUs (AMD EPYC).", "rev-vdW-DF2 search for a saddle and its ends in our DFT code, with the learned potential PET-MAD choosing the steps (84 atoms): 1,918 s on 16 vCPUs (Intel Xeon).", "rev-vdW-DF2 relaxation of a slab in our DFT code (80 atoms): 58 s on 16 vCPUs (Intel Xeon).", "rev-vdW-DF2 single point on a slab in our DFT code, with a search for lower electronic states, 3 runs (80 to 84 atoms): 29 to 641 s each on 16 vCPUs (AMD EPYC).", "r²SCAN+rVV10 single point on a slab in our DFT code, with a search for lower electronic states, 2 runs (80 to 84 atoms): 193 to 507 s each on 16 vCPUs (AMD EPYC, Intel Xeon).", "optB88-vdW single point on a slab in our DFT code, with a search for lower electronic states, 2 runs (80 to 84 atoms): 49 to 163 s each on 16 vCPUs (AMD EPYC, Intel Xeon).", "RPBE single point on a slab in our DFT code, with a search for lower electronic states, 2 runs (80 to 84 atoms): 56 to 112 s each on 16 vCPUs (AMD EPYC, Intel Xeon).", "searches for saddles and their ends with a learned potential, and not DFT (84 atoms): 12 s on one shared H100.", "rev-vdW-DF2 force constants of an adsorbate by finite differences in our DFT code (84 atoms): 1,091 s on 16 vCPUs (Intel Xeon)."]}